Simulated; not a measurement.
{"formula": "Mn2Co2GaGe", "space_group": "Pmc2_1", "property": "magnetic ground state among collinear orders", "method": {"name": "r²SCAN", "program": "dft", "known_error": "On metals of V to Ni other than oxides and halides in our tests, it told rightly whether a magnet has a net moment or is an antiferromagnet in 82 of 96, made strong magnets' net moments 14% too large on average, and gave moments to 13 of 22 that have no magnetic order. Its competing phases and elements may have used any of our builds. Put on one zero, their energies agreed within 0.13 meV per atom in nine of ten, but about one magnetic run in fifty ended in another state."}, "notes": ["The moments are spins alone, and a site's is that within a sphere whose radius is about 0.4 of its atom's shortest bond.", "A label such as Mn1 counts that element's sites, in the structure's order.", "Moments that are too large can reverse the polarisation's sign, as they do in iron.", "r²SCAN puts the magnetic metals Cr, Fe and Co too low in energy beside many of their compounds, so one that has been made can seem unstable, most of all where that element is among its competing phases.", "In our tests r²SCAN made most magnetic metals' net moments too large, a few by over half. A weak moment can be several times too large, and even a large one may not be real.", "r²SCAN's large moments on Mn made several metals' volumes over 5% too large in our tests."], "caution": "Some of these results are doubtful; see the notes after them.", "structure": {"cell": {"a": 4.036, "b": 7.131, "c": 5.293}, "sites": [["Mn", "2a", 0, 0.007, 0], ["Mn", "2b", 0.5, 0.4961, 0.0237], ["Co", "2a", 0, 0.3164, 0.3091], ["Co", "2b", 0.5, 0.1743, 0.71], ["Ga", "2a", 0, 0.3442, 0.7845], ["Ge", "2b", 0.5, 0.1614, 0.2358]], "relaxed_in": "r²SCAN", "starting_structure": "a calculated one, made by putting other elements into a structure from the Materials Project or the Crystallography Open Database and relaxing it with the learned potential PET-OMat"}, "values": {"magnetic_order": "ferromagnetic", "kind_of_order_is_decided_in_this_method": false, "net_moment_μB_per_formula_unit": 8.94, "magnetisation_T": 1.37, "site_moments_μB": {"Mn1": 3.46, "Mn2": 3.48, "Co1": 1.1, "Co2": 1.22, "Ga": -0.09, "Ge": -0.09}, "spin_polarisation_at_fermi_level_percent": -10, "list_of_orders": [{"order": "parallel spins", "energy_meV_per_magnetic_atom": 0}, {"order": "spins opposed in none of the Co1–Mn1 pairs at 2.51 Å, none of the Co2–Mn1 pairs at 2.64 Å, all of the Mn2–Mn2 pairs at 2.65 Å and all of the Mn1–Mn1 pairs at 2.65 Å", "energy_meV_per_magnetic_atom": 13.8}, {"order": "spins opposed in none of the Co1–Mn1 pairs at 2.51 Å, none of the Co2–Mn1 pairs at 2.64 Å, none of the Mn2–Mn2 pairs at 2.65 Å and all of the Mn1–Mn1 pairs at 2.65 Å", "energy_meV_per_magnetic_atom": 19.3}, {"order": "spins opposed in all of the Co1–Mn1 pairs at 2.51 Å, all of the Co2–Mn1 pairs at 2.64 Å, none of the Mn2–Mn2 pairs at 2.65 Å and all of the Mn1–Mn1 pairs at 2.65 Å (0.9 μB on Co)", "energy_meV_per_magnetic_atom": 91}]}, "ground_state": {"method": "r²SCAN", "program": "dft", "energy_above_hull_meV_per_atom": 72}, "notes_on_the_results": {"notes": ["By their coarse meshes of k-points, the list's energies can be several meV off.", "The polarisation is averaged over about 0.1 eV, and is negative since it favours the minority spin.", "The magnetic order is undecided, since the lowest states are too close to rank with confidence. One of them has opposed spins and no net moment, and the values are for another.", "This is the lowest state found from 39 collinear starts. The list's distances and energies, per Mn or Co atom, are from rougher runs with fewer k-points, on the structure relaxed from parallel spins. With the two compared states relaxed and with the full k-points, the best other state lies 0.5 meV per Mn or Co atom higher. The list leaves out further states, from +28 up."]}}